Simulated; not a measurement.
{"formula": "Mg3TcN4", "space_group": "Pmn2_1", "property": "Bader charges", "method": {"name": "r²SCAN, with Bader's analysis of the density", "program": "our DFT code", "known_error": "In our tests on over 100 crystals, our DFT code's and VASP's mean charges of an element differed by 0.01 e in the median, and by about 0.3 e at most, in perchlorates, where our DFT code's match a calculation with all the electrons."}, "notes": ["A Bader charge is not an oxidation state: in a salt it's usually smaller, and in an alloy it also counts how the atoms share the space.", "Our own script averages the atoms' charges, and gives any maximum of the density on a bond between two like atoms of a non-metal or metalloid to those atoms.", "Electrons between the atoms, as in an electride, count as an atom's unless the density has a maximum there.", "The remaining notes are on the crystal's structure and ground state.", "r²SCAN can give a metal moments that are too large, or that the real one lacks, and can choose the wrong order."], "structure": {"cell": {"a": 6.708, "b": 5.8, "c": 5.246}, "sites": [["Mg", "2a", 0, 0.1566, 0], ["Mg", "4b", 0.2475, 0.3322, 0.4992], ["Tc", "2a", 0, 0.8289, 0.4916], ["N", "2a", 0, 0.1342, 0.5974], ["N", "2a", 0, 0.8218, 0.1404], ["N", "4b", 0.2304, 0.6801, 0.5981]], "relaxed_in": "r²SCAN", "starting_structure": "a calculated one from the Open Quantum Materials Database"}, "values": {"mean_charges_e": {"Mg": 1.7, "Tc": 1.89, "N": -1.75}, "mean_basin_volumes_Å3": {"Mg": 5.4, "Tc": 12.2, "N": 18.4}}, "ground_state": {"method": "r²SCAN", "program": "our DFT code", "energy_above_hull_meV_per_atom": 3, "magnetic_order": "ferromagnetic"}, "run_times": {"this_property": ["Our DFT code, r²SCAN single point with Bader charges (16 atoms, 512 k-points, spin-polarised): 2.5 min on 16 vCPUs (Intel Xeon)."]}}